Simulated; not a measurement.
{"formula": "Ti3Al", "space_group": "Pm-3m", "property": "surface energy and work function", "of": {"face": "(1 0 0)", "terminations": ["2 Ti, with TiAl at 2.02 Å beneath it as cut", "TiAl, with 2 Ti at 2.02 Å beneath it as cut"]}, "method": {"name": "r²SCAN on a slab", "program": "dft"}, "notes": ["The cut breaks 24.3 Ti–Al (2.86 Å) and 24.3 Ti–Ti (2.86 Å) bonds per nm², for the two new faces together.", "The slab's two sides differ, so its energy and stress are their means, and any pair of numbers is in the order of the terminations.", "The slab is bare and stoichiometric. A learned potential (PET-OMat) chose its cut and starting positions, from which r²SCAN relaxed it, with its middle held."], "caution": "Some of these results are doubtful; see the notes after them.", "structure": {"cell": {"a": 4.048}, "sites": [["Ti", "3c", 0, 0.5, 0.5], ["Al", "1a", 0, 0, 0]], "relaxed_in": "r²SCAN", "starting_structure": "a calculated one from the Alexandria database", "slab": {"atoms": 16, "thickness_A": 16.1, "surface_cell": {"a": 4.06, "b": 4.06, "gamma": 90.0}}}, "values": {"mean_surface_energy_J_per_m2": null, "work_function_eV": null}, "ground_state": {"method": "r²SCAN", "program": "dft", "energy_above_hull_meV_per_atom": 28, "magnetic_order": "antiferromagnetic"}, "notes_on_the_results": {"notes": ["Those differ slightly, which adds to the error of any difference between the runs, and can by itself fail a check.", "The slab, or the cell that it's set against, may not have kept the crystal's state of spins and orbitals. So its figures are unreliable, and none is given as a value.", "The remaining notes are on the crystal's structure and ground state.", "The crystal lies 28 meV per atom above another structure of this formula, one from the Materials Project in space group P6_3/mmc.", "DFT often gives a metal weak moments that the real one lacks, so this one's may not be real.", "In its magnetic order, a distortion strains the crystal by up to 0.4%, which is averaged out in the structure that is given."], "on_the_method": {"known_error": "None applies, since it gives no value."}}, "run_times": {"this_property": ["The learned potential PET-OMat, first guess at the structure, which DFT may not use (8 atoms): 7 s on 4 vCPUs (AMD EPYC).", "The learned potential PET-OMat, screening and relaxations of candidate slabs, 3 runs (at most 96 atoms): from 23 s (1 face) to 78 s (8 faces) on 16 vCPUs (AMD EPYC), summing to 2.2 min.", "r²SCAN relaxation in a fixed cell, 2 runs (spin-polarised, cell with vacuum): 8.4 min (32 atoms, 35 k-points, 4 steps) and 14 min (40 atoms, 28 k-points, 5 steps) on 16 vCPUs (AMD EPYC).", "r²SCAN single point, 6 runs (spin-polarised): from 20 s (8 atoms, 1,764 k-points) to 13 min (40 atoms, 60 k-points, cell with vacuum) on 16 vCPUs, summing to 19 min.", "r²SCAN relaxation in a fixed cell, 2 runs (spin-polarised, cell with vacuum): 3.2 min (32 atoms, 35 k-points, 4 steps) and 9.8 min (16 atoms, 81 k-points, 10 steps) on 16 vCPUs.", "r²SCAN single point (32 atoms, 70 k-points, spin-polarised, cell with vacuum): 5.8 min on 16 vCPUs (AMD EPYC).", "Together these used 17 vCPU-hours.", "These runs were for 4 cuts of its faces together."]}}